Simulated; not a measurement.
{"material": "amorphous As₄₅S₃₄Se₂₁", "nominal_atomic_percent": {"As": 45.0, "S": 34.0, "Se": 21.0}, "how_its_cells_were_made": "A learned potential (a NEP) cooled 6 melts of about 100 atoms (starting temperature 1200 K) at 0.7 K/ps, under 0.3 GPa, and another, PET-MAD, annealed them. VASP, in r²SCAN+rVV10 without spin, then relaxed each glass's atoms and volume at 0 K. The melts were cooled under a load, which was chosen to bring six trial glasses near their measured densities. So fast a quench leaves more disorder than a real glass has, and the composition may really crystallise or unmix.", "cell": "Number 3 of 6. One cell's values scatter about the glass's.", "atoms_in_the_cell": {"As": 44, "S": 33, "Se": 21}, "structure": {"method": "A learned potential's quench, last relaxed in r²SCAN+rVV10 by our DFT code.", "cubic_cell_side_angstrom": 14.15, "positions_angstrom": {"As": [[11.76, 10.24, 7.54], [0.86, 9.52, 6.02], [12.42, 10.31, 12.53], [6.05, 4.98, 9.78], [11.92, 13.97, 4.7], [3.74, 10.81, 2.14], [4.54, 0.08, 3.72], [0.87, 4.96, 7.41], [7.91, 6.74, 3.6], [12.39, 4.52, 5.55], [0.78, 6.53, 13.13], [9.59, 5.75, 6.71], [3.29, 5.49, 3.27], [5.56, 8.53, 9.72], [8.03, 10.33, 3.1], [4.03, 0.23, 10.92], [0.83, 11.84, 5.07], [10.16, 9.53, 0.54], [8.94, 9.8, 9.36], [5.19, 7.62, 1.27], [7.72, 9.54, 5.45], [13.22, 4.8, 10.4], [9.59, 3.82, 3.56], [1.63, 0.33, 7.17], [1.04, 4.03, 13.3], [3.6, 2.99, 8.45], [7.27, 12.94, 5.34], [7.39, 9.74, 12.54], [12.84, 0.7, 1.56], [4.73, 12.0, 8.6], [10.21, 3.45, 5.89], [3.95, 5.26, 12.96], [9.76, 12.03, 0.42], [7.72, 13.74, 8.69], [2.17, 2.11, 4.23], [1.22, 9.72, 13.85], [10.75, 3.64, 0.26], [1.08, 8.23, 2.91], [0.71, 13.74, 9.52], [7.93, 3.53, 12.73], [11.4, 13.81, 8.63], [10.42, 1.24, 0.98], [2.46, 3.4, 2.14], [5.4, 1.47, 0.06]], "S": [[6.38, 7.78, 4.94], [2.99, 9.31, 3.68], [2.47, 12.47, 6.53], [4.49, 2.28, 4.26], [2.9, 4.3, 6.66], [2.72, 6.84, 11.93], [9.22, 8.97, 11.45], [11.79, 6.07, 7.14], [8.62, 4.35, 0.59], [13.21, 9.43, 0.34], [10.69, 8.53, 8.62], [13.81, 9.36, 7.88], [12.93, 0.84, 9.79], [3.81, 0.91, 7.6], [9.83, 6.99, 4.8], [5.85, 3.33, 8.25], [2.36, 0.14, 3.05], [1.37, 6.35, 4.13], [13.39, 3.37, 12.14], [3.29, 12.31, 10.33], [13.6, 8.94, 4.33], [3.13, 6.64, 1.31], [4.52, 9.57, 0.34], [1.23, 4.72, 9.65], [13.32, 6.73, 11.6], [8.77, 12.39, 3.73], [7.44, 8.27, 8.51], [13.28, 12.82, 6.19], [10.09, 9.42, 2.78], [8.08, 8.71, 0.25], [6.01, 11.08, 5.45], [4.71, 3.9, 11.3], [7.42, 1.34, 13.16]], "Se": [[6.67, 11.99, 10.07], [13.6, 3.05, 7.02], [12.34, 12.74, 2.68], [4.55, 6.55, 8.77], [8.93, 12.5, 7.03], [4.23, 13.77, 13.23], [5.97, 6.51, 13.37], [1.76, 11.62, 1.07], [0.5, 10.86, 11.84], [11.76, 11.6, 9.55], [10.23, 3.09, 12.12], [7.89, 12.04, 13.12], [7.32, 4.46, 4.18], [6.01, 14.07, 1.82], [11.71, 12.54, 13.23], [0.22, 4.0, 1.42], [9.54, 0.3, 10.08], [1.81, 1.23, 10.88], [9.33, 1.48, 3.1], [4.06, 9.72, 8.25], [13.17, 1.72, 3.75]]}}, "density": {"method": "The volume that VASP's r²SCAN+rVV10 gave after the learned potential's quench.", "known_error": "It was about 4% under the measured density in 32 chalcogenide glasses and films.", "g_per_cm3": 3.52}, "thermal_conductivity": {"method": "Calculated by the harmonic theory of Allen and Feldman, in r²SCAN+rVV10 without spin, by our plane-wave PAW DFT code. That relaxed the cell's atoms again at its volume, to 0.003 eV/Å, and found its force constants by perturbation theory, at 300 eV and Γ. They were interpolated to 4×4×4 wavevectors, with the long-ranged forces of the Born charges. A mode's diffusivity sums its couplings to the others by the heat flux, and we gave that sum's delta function a Gaussian's standard deviation of 0.51 meV, which is four spacings of the lower half of the modes. The modes have Bose–Einstein statistics, and the structure is frozen at every temperature. Anharmonicity, the long free paths of sound waves, any electrons' heat and a film's interfaces are left out.", "known_error": "It usually reads low, and it failed its check on changes. For about 35 chalcogenide glasses and films at room temperature, it gave a median of about 0.75 of the measured value, and 0.6 to 1.15 for eight in ten. Most bulk selenides read about 0.7, as did Ge₂Sb₂Te₅, the best-measured film, while one laboratory's films and two Te-rich glasses mostly read high. It followed the changes among bulk Ge–Ga–Se glasses, but among like tellurides it did worse than assuming none. Other temperatures are unchecked, and many such glasses soften or crystallise below 600 K.", "at_300_k_w_per_m_k": 0.147, "along_x_y_and_z_at_300_k_w_per_m_k": [0.14, 0.142, 0.158], "by_temperature_w_per_m_k": {"100 K": 0.127, "150 K": 0.137, "200 K": 0.142, "250 K": 0.145, "300 K": 0.147, "400 K": 0.148, "500 K": 0.149, "600 K": 0.15}}, "dielectric_response": {"method": "Perturbation theory in r²SCAN+rVV10 by our DFT code, on one shifted k-point, with the ions' part from the harmonic modes at Γ. One soft mode can dominate that part in a cell.", "known_error": "These weren't checked against measurements, and defect levels in a quenched cell's gap can inflate them. In 99 chalcogenide cells the electronic constant was a median 6% above that of a method in VASP, and the static one 9%.", "electronic_dielectric_constant": 6.49, "static_dielectric_constant": 8.52, "mean_born_charges_e": {"As": 1.48, "S": -1.33, "Se": -1.01}}, "run_times": ["r²SCAN+rVV10 relaxation, perturbation theory with a field and Allen–Feldman sums in our DFT code (98 atoms): 766 s on 16 vCPUs (AMD EPYC)."]}